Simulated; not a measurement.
{"material": "BeCo on diamond(110)", "family": "contacts to diamond", "design": {"semiconductor": "diamond", "face": "(110)", "contact": "BeCo", "termination": null}, "name": "BeCo on diamond(110)", "semiconductor": "diamond", "semiconductor_face": "(110)", "contact": "BeCo", "contact_structure": "relaxed from COD 9008806", "contact_space_group": "Pm-3m", "spin": "collinear, started from parallel moments", "terminating_element": null, "segregated_element": null, "method": "Periodic cells of alternating semiconductor and contact, each with two interfaces and its own orientation of the contact, which takes the strain. The learned potential PET-MAD chose each cell's endings and arrangement. Our DFT code then relaxed all but the semiconductor's middle in r²SCAN (PAW, 480 eV). A barrier joins r²SCAN's Fermi level to the bulk's HSE06 band edges through the electrostatic potential in that middle, with spin–orbit coupling in the valence edge. It and the interface energy are means of the cell's two interfaces. The interface energy is against the bulk semiconductor and the strained contact, whose strain energy is r²SCAN's, at the chemical potentials given, which are in the middle of any range that is left free, and against the pure element for any added atoms. What any stress in that crystal adds to their difference is taken out. The comparison with measurements doesn't test that strain energy. The interface energy with no reservoir has each cell at the potentials that favour it least, of those that the two crystals allow. A relaxation has settled once its forces are under 0.12 eV/Å and the next step promises under 0.03 eV, or once they are under 0.35 eV/Å and two steps have gained under 0.03 eV.", "check_against_measurements": {"summary": "This method failed its comparison with measurements on such contacts. Against published hole barriers of 38 contacts on bare or terminated diamond, it was 0.62 eV off (root mean square), and 0.31 eV too high on average. The difference between two contacts or terminations was 0.66 eV off, which ties with the 0.67 eV of predicting none. Compounds and interface energies are unchecked. That comparison came before terminated faces were made to keep their order, and a rerun of most of those cases was no better. The calculated gap is 5.30 eV, against a measured 5.47 (as quoted by Baumann and Nemanich, Journal of Applied Physics 83, 2072, 1998). So these values are this method's, and aren't known to be a real contact's.", "properties": {}}, "notes": ["every interface is clean and at 0 K; the search lets the outer 3 to 4 Å of each crystal mix, which for a reactive metal can take up most or all of the contact, as that may be only 11 Å thick", "the search is short and can miss the lowest arrangement, and the barriers have no image lowering or band bending", "the k-mesh is shifted to leave out the zone's centre, so states at a band's very edge aren't sampled; a negative barrier means that the Fermi level lies in the band, and its size is rough", "VASP supplied the band edges' small steps from the k-mesh to the true extrema, and the spin–orbit shift"], "electron_barrier_eV": 4.26, "hole_barrier_eV": 1.04, "hse06_band_gap_eV": 5.3, "interface_energy_J_per_m2": 3.61, "interface_energy_with_no_reservoir_J_per_m2": 3.62, "values_are": "means over the cells", "cells_without_a_result": 0, "barrier_standard_error_eV": 0.23, "barrier_standard_error_is": "from these cells' scatter", "chemical_potentials_against_the_elements_eV": {"C": 0.0, "Be": -0.19, "Co": -0.19}, "cells": [{"contact_face": "(110)", "contact_strains_percent": [-2.1, -2.1], "area_angstrom2": 26.9, "formula": "C72Be21Co21", "electron_barrier_eV": 4.49, "hole_barrier_eV": 0.81, "interface_energy_J_per_m2": 3.4, "k_mesh": [6, 4, 1], "largest_force_eV_per_angstrom": 0.255, "relaxation_settled": true, "thickest_mixed_layer_angstrom": 0.0, "contact_atoms": 42, "contact_atoms_over_3.6_angstrom_from_the_semiconductors": 18, "structure_from_the_learned_potential": {"lattice_angstrom": [[2.518, 3.561, 0.0], [-5.035, 3.561, 0.0], [-2.522, 1.356, 28.031]], "species": ["Co", "Co", "Co", "Be", "Be", "Be", "Be", "Be", "Be", "Co", "Co", "Co", "C", "C", "C", "C", "C", "C", "C", "C", "C", "C", "C", "C", "C", "C", "C", "C", "C", "C", "C", "C", "C", "C", "C", "C", "C", "C", "C", "C", "C", "C", "C", "C", "C", "C", "C", "C", "C", "C", "C", "C", "C", "C", "C", "C", "C", "C", "C", "C", "C", "C", "C", "C", "C", "C", "C", "C", "C", "C", "C", "C", "C", "C", "C", "C", "C", "C", "C", "C", "C", "C", "C", "C", "Co", "Co", "Co", "Be", "Be", "Be", "Be", "Be", "Be", "Co", "Co", "Co", "Be", "Be", "Be", "Co", "Co", "Co", "Be", "Be", "Be", "Co", "Co", "Co", "Be", "Be", "Be", "Co", "Co", "Co"], "cartesian_positions_angstrom": [[-2.517, 5.991, -10.372], [-2.517, 2.431, -10.372], [0.0, 2.431, -10.372], [-3.774, 4.218, -10.293], [-1.256, 4.218, -10.293], [1.261, 4.218, -10.293], [1.259, 2.425, -8.663], [-1.258, 5.986, -8.664], [-1.258, 2.425, -8.663], [-2.516, 4.152, -8.381], [0.001, 0.592, -8.381], [0.002, 4.152, -8.381], [-2.519, 6.241, -6.947], [0.001, 2.677, -6.948], [-2.516, 2.683, -6.945], [-3.776, 5.34, -6.919], [-1.258, 5.344, -6.92], [-1.259, 1.781, -6.918], [-3.774, 4.444, -5.672], [-1.257, 4.441, -5.678], [1.253, 4.444, -5.673], [-0.002, 3.563, -5.671], [-0.003, 0.009, -5.666], [-2.516, 3.567, -5.664], [-1.26, 1.781, -4.404], [-0.005, 2.672, -4.408], [1.253, 1.785, -4.402], [-2.517, 6.228, -4.404], [-2.517, 2.667, -4.407], [-1.256, 5.339, -4.406], [-2.518, 3.561, -3.147], [-1.259, 4.451, -3.147], [-2.518, 7.121, -3.147], [-3.777, 4.451, -3.147], [0.0, 3.561, -3.147], [-1.259, 0.89, -3.147], [-1.259, 5.341, -1.888], [-2.518, 2.67, -1.888], [-3.777, 5.341, -1.888], [-2.518, 6.231, -1.888], [-1.259, 1.78, -1.888], [0.0, 2.67, -1.888], [-2.518, 3.561, -0.629], [-1.259, 4.451, -0.629], [-2.518, 7.121, -0.629], [-3.777, 4.451, -0.629], [0.0, 3.561, -0.629], [1.259, 4.451, -0.629], [-1.259, 5.341, 0.629], [-2.518, 2.67, 0.629], [-3.777, 5.341, 0.629], [-2.518, 6.231, 0.629], [-1.259, 1.78, 0.629], [0.0, 2.67, 0.629], [-2.518, 3.561, 1.888], [-1.259, 4.451, 1.888], [-2.518, 7.121, 1.888], [-3.777, 4.451, 1.888], [0.0, 3.561, 1.888], [1.259, 4.451, 1.888], [-1.259, 5.341, 3.147], [-2.518, 2.67, 3.147], [-3.777, 5.341, 3.147], [-2.518, 6.231, 3.147], [-1.259, 1.78, 3.147], [0.0, 2.67, 3.147], [-3.777, 4.454, 4.4], [-2.519, 3.564, 4.404], [1.259, 4.455, 4.398], [-0.002, 3.567, 4.404], [-0.002, 0.006, 4.404], [-1.262, 4.454, 4.401], [-2.522, 2.665, 5.665], [-2.518, 6.229, 5.667], [-0.001, 2.667, 5.666], [1.257, 1.792, 5.668], [-1.263, 5.35, 5.67], [-1.26, 1.792, 5.668], [-1.263, 4.452, 6.916], [-3.781, 4.455, 6.915], [1.256, 4.454, 6.917], [-2.522, 3.552, 6.948], [2.515, 3.554, 6.95], [-0.002, 3.554, 6.949], [-2.519, 2.086, 8.388], [-2.519, 5.646, 8.388], [-0.001, 2.086, 8.388], [-1.26, 3.811, 8.667], [-3.777, 3.811, 8.667], [1.258, 3.811, 8.667], [-1.259, 5.582, 10.293], [-1.259, 2.022, 10.293], [1.258, 2.022, 10.293], [-2.52, 3.809, 10.376], [-0.002, 3.809, 10.376], [-0.002, 0.248, 10.376], [-3.777, 3.79, 12.206], [-1.26, 3.79, 12.206], [1.258, 3.79, 12.206], [-2.52, 5.571, 12.168], [-2.52, 2.01, 12.168], [-0.002, 2.01, 12.168], [-1.26, 5.576, 14.016], [-1.26, 2.015, 14.016], [1.258, 2.015, 14.016], [-2.52, 3.796, 14.018], [-0.002, 3.796, 14.018], [-0.002, 0.235, 14.018], [-1.261, 3.8, 15.826], [1.257, 3.8, 15.826], [-3.778, 3.8, 15.826], [-2.52, 2.02, 15.868], [-0.003, 2.02, 15.868], [-2.52, 5.58, 15.868]]}, "structure_relaxed_in_r2scan": {"lattice_angstrom": [[2.518, 3.561, 0.0], [-5.035, 3.561, 0.0], [-2.492, 1.434, 28.194]], "species": ["Co", "Co", "Co", "Be", "Be", "Be", "Be", "Be", "Be", "Co", "Co", "Co", "C", "C", "C", "C", "C", "C", "C", "C", "C", "C", "C", "C", "C", "C", "C", "C", "C", "C", "C", "C", "C", "C", "C", "C", "C", "C", "C", "C", "C", "C", "C", "C", "C", "C", "C", "C", "C", "C", "C", "C", "C", "C", "C", "C", "C", "C", "C", "C", "C", "C", "C", "C", "C", "C", "C", "C", "C", "C", "C", "C", "C", "C", "C", "C", "C", "C", "C", "C", "C", "C", "C", "C", "Co", "Co", "Co", "Be", "Be", "Be", "Be", "Be", "Be", "Co", "Co", "Co", "Be", "Be", "Be", "Co", "Co", "Co", "Be", "Be", "Be", "Co", "Co", "Co", "Be", "Be", "Be", "Co", "Co", "Co"], "cartesian_positions_angstrom": [[-2.534, 5.952, -10.42], [-2.534, 2.391, -10.42], [-0.016, 2.391, -10.42], [-3.792, 4.188, -10.306], [-1.275, 4.189, -10.306], [1.243, 4.189, -10.306], [1.242, 2.384, -8.693], [-1.276, 5.944, -8.693], [-1.275, 2.385, -8.694], [-2.534, 4.128, -8.399], [-0.016, 0.568, -8.399], [-0.016, 4.129, -8.4], [-2.53, 6.243, -6.928], [-0.014, 2.684, -6.93], [-2.534, 2.682, -6.931], [-3.79, 5.35, -6.91], [-1.273, 5.346, -6.909], [-1.273, 1.791, -6.912], [-3.788, 4.446, -5.675], [-1.274, 4.448, -5.67], [1.248, 4.452, -5.673], [-0.012, 3.574, -5.663], [-0.013, 0.012, -5.664], [-2.53, 3.566, -5.662], [-1.263, 1.781, -4.407], [-0.004, 2.67, -4.407], [1.253, 1.778, -4.411], [-2.526, 6.23, -4.409], [-2.526, 2.665, -4.403], [-1.269, 5.341, -4.409], [-2.518, 3.561, -3.147], [-1.259, 4.451, -3.147], [-2.518, 7.121, -3.147], [-3.777, 4.451, -3.147], [0.0, 3.561, -3.147], [-1.259, 0.89, -3.147], [-1.259, 5.341, -1.888], [-2.518, 2.67, -1.888], [-3.777, 5.341, -1.888], [-2.518, 6.231, -1.888], [-1.259, 1.78, -1.888], [0.0, 2.67, -1.888], [-2.518, 3.561, -0.629], [-1.259, 4.451, -0.629], [-2.518, 7.121, -0.629], [-3.777, 4.451, -0.629], [0.0, 3.561, -0.629], [1.259, 4.451, -0.629], [-1.259, 5.341, 0.629], [-2.518, 2.67, 0.629], [-3.777, 5.341, 0.629], [-2.518, 6.231, 0.629], [-1.259, 1.78, 0.629], [0.0, 2.67, 0.629], [-2.518, 3.561, 1.888], [-1.259, 4.451, 1.888], [-2.518, 7.121, 1.888], [-3.777, 4.451, 1.888], [0.0, 3.561, 1.888], [1.259, 4.451, 1.888], [-1.259, 5.341, 3.147], [-2.518, 2.67, 3.147], [-3.777, 5.341, 3.147], [-2.518, 6.231, 3.147], [-1.259, 1.78, 3.147], [0.0, 2.67, 3.147], [-3.78, 4.445, 4.402], [-2.519, 3.559, 4.406], [1.257, 4.445, 4.404], [-0.0, 3.556, 4.406], [-0.002, -0.003, 4.407], [-1.258, 4.443, 4.4], [-2.52, 2.651, 5.658], [-2.519, 6.211, 5.657], [-0.002, 2.649, 5.658], [1.26, 1.774, 5.666], [-1.261, 5.333, 5.664], [-1.262, 1.774, 5.665], [-1.26, 4.437, 6.903], [-3.78, 4.436, 6.903], [1.255, 4.438, 6.903], [-2.518, 3.542, 6.92], [2.515, 3.541, 6.92], [-0.001, 3.54, 6.92], [-2.513, 2.092, 8.388], [-2.514, 5.652, 8.389], [0.004, 2.091, 8.389], [-1.253, 3.834, 8.679], [-3.771, 3.834, 8.679], [1.264, 3.834, 8.679], [-1.254, 5.586, 10.291], [-1.254, 2.026, 10.291], [1.264, 2.025, 10.291], [-2.512, 3.822, 10.404], [0.006, 3.822, 10.404], [0.006, 0.261, 10.403], [-3.77, 3.808, 12.261], [-1.252, 3.808, 12.261], [1.266, 3.808, 12.261], [-2.511, 5.586, 12.202], [-2.511, 2.026, 12.202], [0.007, 2.026, 12.202], [-1.251, 5.596, 14.086], [-1.251, 2.035, 14.086], [1.267, 2.035, 14.086], [-2.51, 3.816, 14.087], [0.008, 3.816, 14.087], [0.008, 0.256, 14.087], [-1.25, 3.828, 15.914], [1.268, 3.828, 15.914], [-3.768, 3.828, 15.914], [-2.508, 2.05, 15.973], [0.01, 2.05, 15.973], [-2.508, 5.611, 15.973]]}}, {"contact_face": "(110)", "contact_strains_percent": [-2.1, -2.1], "area_angstrom2": 26.9, "formula": "C84Be21Co21", "electron_barrier_eV": 4.03, "hole_barrier_eV": 1.27, "interface_energy_J_per_m2": 3.83, "k_mesh": [6, 4, 1], "largest_force_eV_per_angstrom": 0.196, "relaxation_settled": true, "thickest_mixed_layer_angstrom": 0.0, "contact_atoms": 42, "contact_atoms_over_3.6_angstrom_from_the_semiconductors": 26, "structure_from_the_learned_potential": {"lattice_angstrom": [[2.518, 3.561, 0.0], [-5.035, 3.561, 0.0], [-2.095, 0.581, 30.673]], "species": ["Co", "Co", "Co", "Be", "Be", "Be", "Be", "Be", "Be", "Co", "Co", "Co", "C", "C", "C", "C", "C", "C", "C", "C", "C", "C", "C", "C", "C", "C", "C", "C", "C", "C", "C", "C", "C", "C", "C", "C", "C", "C", "C", "C", "C", "C", "C", "C", "C", "C", "C", "C", "C", "C", "C", "C", "C", "C", "C", "C", "C", "C", "C", "C", "C", "C", "C", "C", "C", "C", "C", "C", "C", "C", "C", "C", "C", "C", "C", "C", "C", "C", "C", "C", "C", "C", "C", "C", "C", "C", "C", "C", "C", "C", "C", "C", "C", "C", "C", "C", "Co", "Co", "Co", "Be", "Be", "Be", "Be", "Be", "Be", "Co", "Co", "Co", "Be", "Be", "Be", "Co", "Co", "Co", "Be", "Be", "Be", "Co", "Co", "Co", "Be", "Be", "Be", "Co", "Co", "Co"], "cartesian_positions_angstrom": [[-3.144, 5.797, -10.426], [-1.476, 1.03, -10.418], [-2.295, 3.444, -10.418], [-1.038, 5.223, -10.394], [-0.213, 2.812, -10.394], [-4.403, 4.017, -10.385], [-1.887, 2.242, -8.721], [1.519, 3.374, -8.674], [-2.78, 4.653, -8.673], [0.142, 1.638, -8.502], [-3.92, 2.83, -8.501], [-0.624, 4.019, -8.414], [-2.545, 2.623, -6.892], [-1.234, 1.828, -6.892], [1.245, 1.833, -6.886], [-2.509, 6.174, -6.889], [-0.017, 2.694, -6.876], [-1.242, 5.319, -6.878], [0.004, 0.002, -5.681], [-3.784, 4.442, -5.678], [-2.523, 3.568, -5.681], [-1.251, 0.885, -5.679], [-1.262, 4.427, -5.652], [0.005, 3.586, -5.653], [-2.516, 6.231, -4.404], [-2.526, 2.671, -4.407], [-1.26, 1.786, -4.406], [-1.264, 5.338, -4.399], [1.259, 1.781, -4.405], [0.002, 2.671, -4.4], [-2.518, 3.561, -3.147], [-1.259, 4.451, -3.147], [-2.518, 7.121, -3.147], [-3.777, 4.451, -3.147], [0.0, 3.561, -3.147], [-1.259, 0.89, -3.147], [-1.259, 5.341, -1.888], [-2.518, 2.67, -1.888], [-3.777, 5.341, -1.888], [-2.518, 6.231, -1.888], [-1.259, 1.78, -1.888], [0.0, 2.67, -1.888], [-2.518, 3.561, -0.629], [-1.259, 4.451, -0.629], [-2.518, 7.121, -0.629], [-3.777, 4.451, -0.629], [0.0, 3.561, -0.629], [1.259, 4.451, -0.629], [-1.259, 5.341, 0.629], [-2.518, 2.67, 0.629], [-3.777, 5.341, 0.629], [-2.518, 6.231, 0.629], [-1.259, 1.78, 0.629], [0.0, 2.67, 0.629], [-2.518, 3.561, 1.888], [-1.259, 4.451, 1.888], [-2.518, 7.121, 1.888], [-3.777, 4.451, 1.888], [0.0, 3.561, 1.888], [1.259, 4.451, 1.888], [-1.259, 5.341, 3.147], [-2.518, 2.67, 3.147], [-3.777, 5.341, 3.147], [-2.518, 6.231, 3.147], [-1.259, 1.78, 3.147], [0.0, 2.67, 3.147], [-2.52, 3.562, 4.403], [-3.781, 4.45, 4.403], [-0.005, 0.002, 4.404], [-0.002, 3.562, 4.403], [-1.26, 4.453, 4.406], [-1.263, 0.893, 4.401], [-2.522, 2.669, 5.66], [1.258, 1.782, 5.662], [-1.264, 5.34, 5.667], [-1.26, 1.779, 5.662], [-2.519, 6.234, 5.664], [-0.001, 2.671, 5.662], [-2.526, 3.555, 6.92], [-1.259, 0.89, 6.92], [-3.777, 4.451, 6.92], [-0.003, 0.001, 6.925], [-1.27, 4.448, 6.928], [-0.003, 3.565, 6.925], [-2.524, 2.645, 8.174], [-1.259, 1.806, 8.171], [-1.272, 5.356, 8.195], [1.258, 1.785, 8.198], [-2.534, 6.225, 8.197], [0.001, 2.664, 8.197], [-2.503, 3.541, 9.394], [-1.277, 0.911, 9.392], [-3.768, 4.396, 9.405], [-1.288, 4.409, 9.406], [-0.013, 0.054, 9.404], [0.022, 3.61, 9.408], [-1.884, 2.226, 10.937], [-2.657, 4.607, 11.016], [1.403, 3.408, 11.019], [0.259, 1.587, 11.191], [-4.031, 2.865, 11.191], [-0.626, 4.006, 11.244], [-3.14, 5.789, 12.902], [-2.294, 3.434, 12.909], [1.048, 4.582, 12.909], [-1.033, 5.215, 12.936], [-0.214, 2.799, 12.938], [-4.4, 4.008, 12.944], [-1.459, 6.385, 14.779], [0.217, 1.629, 14.781], [-0.621, 4.008, 14.766], [1.473, 3.411, 14.751], [-1.881, 2.227, 14.754], [-2.718, 4.604, 14.751], [-3.14, 5.788, 16.595], [1.059, 4.6, 16.594], [-2.3, 3.414, 16.594], [-0.203, 2.822, 16.597], [-1.042, 5.194, 16.597], [-4.398, 4.005, 16.596], [0.22, 1.637, 18.408], [-0.622, 4.003, 18.41], [-1.46, 6.38, 18.423], [-1.883, 2.222, 18.442], [-2.72, 4.599, 18.439], [1.479, 3.416, 18.442]]}, "structure_relaxed_in_r2scan": {"lattice_angstrom": [[2.518, 3.561, 0.0], [-5.035, 3.561, 0.0], [-2.155, 0.59, 30.843]], "species": ["Co", "Co", "Co", "Be", "Be", "Be", "Be", "Be", "Be", "Co", "Co", "Co", "C", "C", "C", "C", "C", "C", "C", "C", "C", "C", "C", "C", "C", "C", "C", "C", "C", "C", "C", "C", "C", "C", "C", "C", "C", "C", "C", "C", "C", "C", "C", "C", "C", "C", "C", "C", "C", "C", "C", "C", "C", "C", "C", "C", "C", "C", "C", "C", "C", "C", "C", "C", "C", "C", "C", "C", "C", "C", "C", "C", "C", "C", "C", "C", "C", "C", "C", "C", "C", "C", "C", "C", "C", "C", "C", "C", "C", "C", "C", "C", "C", "C", "C", "C", "Co", "Co", "Co", "Be", "Be", "Be", "Be", "Be", "Be", "Co", "Co", "Co", "Be", "Be", "Be", "Co", "Co", "Co", "Be", "Be", "Be", "Co", "Co", "Co", "Be", "Be", "Be", "Co", "Co", "Co"], "cartesian_positions_angstrom": [[-3.114, 5.774, -10.477], [-1.435, 1.025, -10.482], [-2.242, 3.439, -10.482], [-1.002, 5.241, -10.422], [-0.169, 2.801, -10.37], [-4.364, 3.983, -10.353], [-1.842, 2.265, -8.774], [1.57, 3.355, -8.728], [-2.736, 4.616, -8.718], [0.179, 1.618, -8.51], [-3.892, 2.815, -8.506], [-0.544, 4.026, -8.471], [-2.546, 2.625, -6.882], [-1.232, 1.818, -6.885], [1.253, 1.825, -6.868], [-2.495, 6.188, -6.87], [-0.002, 2.674, -6.87], [-1.252, 5.332, -6.859], [0.012, 0.012, -5.675], [-3.774, 4.44, -5.674], [-2.519, 3.563, -5.678], [-1.248, 0.882, -5.678], [-1.259, 4.418, -5.654], [0.01, 3.584, -5.654], [-2.518, 6.232, -4.406], [-2.516, 2.665, -4.408], [-1.252, 1.782, -4.409], [-1.262, 5.342, -4.406], [1.262, 1.778, -4.407], [0.008, 2.67, -4.404], [-2.518, 3.561, -3.147], [-1.259, 4.451, -3.147], [-2.518, 7.121, -3.147], [-3.777, 4.451, -3.147], [0.0, 3.561, -3.147], [-1.259, 0.89, -3.147], [-1.259, 5.341, -1.888], [-2.518, 2.67, -1.888], [-3.777, 5.341, -1.888], [-2.518, 6.231, -1.888], [-1.259, 1.78, -1.888], [0.0, 2.67, -1.888], [-2.518, 3.561, -0.629], [-1.259, 4.451, -0.629], [-2.518, 7.121, -0.629], [-3.777, 4.451, -0.629], [0.0, 3.561, -0.629], [1.259, 4.451, -0.629], [-1.259, 5.341, 0.629], [-2.518, 2.67, 0.629], [-3.777, 5.341, 0.629], [-2.518, 6.231, 0.629], [-1.259, 1.78, 0.629], [0.0, 2.67, 0.629], [-2.518, 3.561, 1.888], [-1.259, 4.451, 1.888], [-2.518, 7.121, 1.888], [-3.777, 4.451, 1.888], [0.0, 3.561, 1.888], [1.259, 4.451, 1.888], [-1.259, 5.341, 3.147], [-2.518, 2.67, 3.147], [-3.777, 5.341, 3.147], [-2.518, 6.231, 3.147], [-1.259, 1.78, 3.147], [0.0, 2.67, 3.147], [-2.518, 3.56, 4.404], [-3.777, 4.447, 4.402], [-0.003, 0.0, 4.404], [-0.002, 3.56, 4.408], [-1.26, 4.452, 4.408], [-1.262, 0.89, 4.407], [-2.52, 2.671, 5.661], [1.257, 1.781, 5.657], [-1.262, 5.343, 5.667], [-1.262, 1.784, 5.663], [-2.522, 6.231, 5.664], [-0.002, 2.669, 5.666], [-2.527, 3.561, 6.92], [-1.254, 0.888, 6.918], [-3.782, 4.452, 6.917], [0.0, -0.001, 6.923], [-1.265, 4.444, 6.924], [0.001, 3.568, 6.92], [-2.518, 2.643, 8.17], [-1.248, 1.809, 8.167], [-1.263, 5.347, 8.192], [1.263, 1.79, 8.186], [-2.522, 6.218, 8.191], [0.009, 2.669, 8.189], [-2.508, 3.555, 9.383], [-1.259, 0.896, 9.375], [-3.76, 4.407, 9.384], [-1.278, 4.412, 9.4], [-0.012, 0.043, 9.385], [0.035, 3.601, 9.398], [-1.942, 2.207, 10.986], [-2.68, 4.61, 11.024], [1.391, 3.412, 11.022], [0.24, 1.607, 11.233], [-4.067, 2.868, 11.242], [-0.656, 3.975, 11.289], [-3.171, 5.804, 12.868], [-2.33, 3.431, 12.886], [1.021, 4.549, 12.936], [-1.062, 5.205, 12.997], [-0.256, 2.791, 12.996], [-4.421, 4.013, 12.991], [-1.497, 6.381, 14.851], [0.17, 1.612, 14.86], [-0.62, 4.019, 14.846], [1.451, 3.381, 14.799], [-1.915, 2.26, 14.796], [-2.74, 4.592, 14.795], [-3.172, 5.811, 16.706], [1.041, 4.569, 16.651], [-2.324, 3.412, 16.678], [-0.242, 2.813, 16.677], [-1.065, 5.192, 16.678], [-4.408, 4.006, 16.68], [0.215, 1.646, 18.495], [-0.637, 4.0, 18.506], [-1.514, 6.361, 18.511], [-1.911, 2.228, 18.562], [-2.737, 4.559, 18.561], [1.45, 3.439, 18.558]]}}], "notes_on_the_results": {"notes": ["the learned potential has no spin; in r²SCAN the moments were started parallel, and some may have turned over; no other start was tried, though another order may lie lower, and the real crystal may be antiferromagnetic or nonmagnetic"]}, "run_times": ["structure search with the learned potential PET-MAD, 4 runs (114 to 256 atoms): 629 to 1,212 s each on 16 vCPUs (AMD EPYC, Intel Xeon).", "r²SCAN relaxation in our DFT code, 2 runs (114 to 126 atoms): 191 to 781 s each on 16 vCPUs (Intel Xeon).", "r²SCAN single point in our DFT code (114 atoms): 838 s on 16 vCPUs (Intel Xeon).", "r²SCAN single point in our DFT code (126 atoms): 277 s on 16 vCPUs (Intel Xeon).", "r²SCAN relaxation of the bulk contact, strained and unstrained, in our DFT code, 2 runs (2 atoms): 25 to 63 s each on 4 vCPUs (AMD EPYC, Intel Xeon)."]}